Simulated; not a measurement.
{"formula": "Ba3In2Sb4", "space_group": "C2/c", "property": "relaxed structure and formation energy", "method": {"name": "r²SCAN+rVV10", "program": "dft"}, "notes": ["A learned potential took the relaxation's first steps, and DFT finished it. No distortion of lower symmetry was looked for, except any that an order of spins or orbitals brings, so the crystal may be unstable against one.", "The values with spin–orbit coupling rest on a further run, with no atom moved. All the others leave it out.", "The hull is built from a list of measured and predicted phases of these elements, in the same method. Most of those were relaxed by a learned potential and then loosely by DFT, which in a few left the potential's cell as it was.", "A label such as Ba1 counts that element's sites, in the structure's order.", "The formation energy is relative to bcc Ba, fcc In and rhombohedral Sb.", "Without spin–orbit coupling, a narrow gap in r²SCAN+rVV10 of a compound of Sb, Te, Hg or Tl can be too wide as well as too narrow.", "With spin–orbit coupling a gap in r²SCAN+rVV10 is usually too narrow, so it needn't be nearer the real one than the gap without."], "caution": "Some of these results are doubtful; see the notes after them.", "structure": {"cell": {"a": 15.212, "b": 11.864, "c": 7.591, "beta": 91.51}, "sites": [["Ba", "4e", 0, 0.0991, 0.25], ["Ba", "8f", 0.1233, 0.3745, 0.9688], ["In", "8f", 0.2041, 0.1225, 0.5821], ["Sb", "8f", 0.1126, 0.3277, 0.4734], ["Sb", "8f", 0.1547, 0.0901, 0.9358]], "relaxed_in": "r²SCAN+rVV10", "before_relaxation": {"source": "a guess, made by putting other elements into another crystal's structure, and relaxing or resizing it with learned potentials", "space_group": "C2/c", "cell": {"a": 15.188, "b": 11.904, "c": 7.669, "beta": 90.62}, "sites": [["Ba", "4e", 0, 0.1007, 0.25], ["Ba", "8f", 0.1249, 0.3748, 0.9628], ["In", "8f", 0.2032, 0.1228, 0.5779], ["Sb", "8f", 0.1119, 0.3276, 0.4725], ["Sb", "8f", 0.154, 0.0885, 0.9298]]}}, "values": {"formation_energy_eV_per_atom": -0.932, "energy_above_hull_meV_per_atom": 13, "cohesive_energy_eV_per_atom": 3.5, "band_gap_eV": 0.68, "gap_is_direct": false, "least_direct_gap_eV": 0.79, "density_g_per_cm3": 5.47, "volume_Å3_per_atom": 38.04, "magnetic_order": "none", "formation_energy_with_spin_orbit_eV_per_atom": -0.935, "band_gap_with_spin_orbit_eV": 0.57, "least_direct_gap_with_spin_orbit_eV": 0.69, "dimensions_of_bonding": 3, "is_polar": false, "nearest_neighbours_Å": {"In–Sb": 2.83, "Ba–Sb": 3.4}, "neighbours": {"Ba1": "6 Sb (2 at 3.40, 2 at 3.52 and 2 at 3.61 Å) and 2 In at 3.96 Å", "Ba2": "6 Sb at 3.42 to 3.88 Å and 1 In at 3.97 Å", "In": "4 Sb at 2.83 to 2.91 Å, 1 In at 3.57 Å and 2 Ba at 3.96 and 3.97 Å", "Sb1": "2 In at 2.89 and 2.91 Å (76° apart) and 5 Ba at 3.54 to 3.88 Å", "Sb2": "2 In at 2.83 and 2.85 Å (115° apart) and 4 Ba at 3.40 to 3.52 Å"}, "lowest_mixture_of_other_formulas": [{"formula": "Ba5In4Sb6", "space_group": "Pmmn", "share_of_atoms": 0.833, "formation_energy_eV_per_atom": -0.953, "structure_is_from": "the Materials Project"}, {"formula": "BaSb2", "space_group": "P2_1/m", "share_of_atoms": 0.167, "formation_energy_eV_per_atom": -0.903, "structure_is_from": "the Materials Project"}], "energy_above_that_mixture_meV_per_atom": 13}, "notes_on_the_results": {"notes": ["With a gap as narrow as this crystal's, r²SCAN+rVV10 can put the wrong valley lowest, as it does in Ge.", "Another structure of this formula, one from Alexandria in space group Pnnm, lies 2 meV per atom below the crystal, which counts as a tie, and has nearly the same volume.", "The relaxed crystal is itself among the listed phases, one built by analogy with a form of Ba₃In₂P₄.", "No moments survive from a start with parallel spins.", "The band gap is indirect, from Γ to a point near k = (0.38, 0, −0.02). At their nearest, the two edges' k-points lie 0.16 Å⁻¹ apart. The least direct gap lies at a point near k = (0.2, 0, −0.03). Here k is in the reciprocal axes of the conventional cell."], "on_the_method": {"known_error": "On compounds with a large volume per atom in our tests, it missed measured formation enthalpies by 0.06 eV per atom and volumes by 1.7% on average. Its competing phases and elements may have used any of our builds. Put on one zero, their energies agreed within 0.13 meV per atom in nine of ten, but about one magnetic run in fifty ended in another state."}}, "run_times": {"relaxation_and_ground_state": ["The learned potential PET-MAD, first guess at the structure, which DFT may not use (18 atoms): 12 s on 4 vCPUs (AMD EPYC).", "r²SCAN+rVV10 single point (18 atoms, 16 k-points, spin-polarised): 15 s on 16 vCPUs (AMD EPYC).", "r²SCAN+rVV10 single point (18 atoms, 24 k-points): 22 s on 4 vCPUs (AMD EPYC).", "r²SCAN+rVV10 relaxation, 2 runs (18 atoms): 15 s (72 k-points, 2 steps) and 24 s (30 k-points, 7 steps) on 16 vCPUs (AMD EPYC).", "r²SCAN+rVV10 single point with band energies, 3 runs (18 atoms, 32 k-points): from 13 s (bands at 15 k-points) to 32 s (bands at 76 k-points) on 16 vCPUs (AMD EPYC), summing to 60 s.", "r²SCAN+rVV10+SOC single point with band energies, 2 runs (18 atoms, 24 k-points): 29 s (with a search for the band edges over many further k-points) and 40 s (bands at 14 k-points) on 16 vCPUs (AMD EPYC).", "Together these used 51 vCPU-minutes."]}}